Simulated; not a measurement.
{"formula": "TiVC", "space_group": "P3m1", "property": "a calculation that gave no result", "of": {"calculation": "magnetocrystalline anisotropy", "settings": {"functional": "r2SCAN", "self-consistent": false}}, "method": {"name": "magnetocrystalline anisotropy, for the crystal as relaxed in r²SCAN", "program": "dft"}, "caution": "The crystal's structure or ground state is in some doubt; see the notes after the results.", "structure": {"cell": {"a": 2.958, "c": 4.703}, "sites": [["Ti", "1a", 0, 0, 0], ["V", "1b", "1/3", "2/3", 0.4965], ["C", "1c", "2/3", "1/3", 0.2646]], "relaxed_in": "r²SCAN", "starting_structure": "a calculated one from the Alexandria database"}, "ground_state": {"method": "r²SCAN", "program": "dft", "energy_above_hull_meV_per_atom": 97, "magnetic_order": "ferromagnetic"}, "notes_on_the_results": {"notes": ["The anisotropy is not settled, since the spins' response to spin–orbit coupling could not be solved.", "The remaining notes are on the crystal's structure and ground state.", "DFT often gives a metal weak moments that the real one lacks, so this one's may not be real."]}, "run_times": {"this_calculation": ["r²SCAN single point with force-theorem magnetic anisotropy, stopped by an error (3 atoms, 1,352 k-points, spin-polarised): 13 s on 16 vCPUs (Intel Xeon)."]}}